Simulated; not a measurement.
{"formula": "WMo2Te2Se4", "space_group": "P3m1", "property": "Pockels effect", "method": {"name": "r²SCAN perturbation theory for χ⁽²⁾, the Raman tensors and the Born charges, and r²SCAN+rVV10 finite displacements for the vibrations at Γ, in a clamped cell at 0 K and at low optical frequency", "program": "The DFT code, with our own scripts for combining those by Veithen, Gonze and Ghosez's formula", "known_error": "The error of these figures isn't known, since our tests against measurement counted no such run."}, "notes": ["The values leave out spin–orbit coupling.", "The remaining notes are on the crystal's structure and ground state.", "Without spin–orbit coupling, a narrow gap in r²SCAN+rVV10 of a compound of Sb, Te, Hg or Tl can be too wide as well as too narrow."], "caution": "Some of these results are doubtful; see the notes after them.", "structure": {"cell": {"a": 3.375, "c": 20.874}, "sites": [["W", "1a", 0, 0, 0], ["Mo", "1a", 0, 0, 0.3411], ["Mo", "1b", "1/3", "2/3", 0.67], ["Te", "1a", 0, 0, 0.5809], ["Te", "1a", 0, 0, 0.759], ["Se", "1b", "1/3", "2/3", 0.0785], ["Se", "1b", "1/3", "2/3", 0.2628], ["Se", "1b", "1/3", "2/3", 0.4194], ["Se", "1b", "1/3", "2/3", 0.9214]], "relaxed_in": "r²SCAN+rVV10", "starting_structure": "a calculated one from the Alexandria database"}, "values": {"largest_r_pm_per_V": null, "largest_n3r_pm_per_V": null, "largest_n3r_over_the_permittivity_along_the_field_pm_per_V": null}, "ground_state": {"method": "r²SCAN+rVV10", "program": "dft", "energy_above_hull_meV_per_atom": 39, "magnetic_order": "none"}, "notes_on_the_results": {"notes": ["This run failed a check, so its figures are only in these notes, as calculated, and aren't given as values. In r²SCAN+rVV10 the least direct gap is only 0.69 eV, under our limit of 0.7 eV, below which a response of third order depends strongly on the gap, and may not be converged.", "The electrons' response keeps r²SCAN's own gap, which is about 0.9 eV on its k-mesh, though a mesh can miss the band edges. The cell is clamped, as above its acoustic resonances, so the part that a piezoelectric strain adds is left out.", "r in pm/V, with its electrons' and its ions' parts in brackets, and x along a and z along c: r₅₁ = −0.29 (−0.30, 0.00), r₂₂ = +0.21 (+0.16, +0.06), r₃₃ = −0.13 (−0.17, +0.04), r₁₃ = −0.12 (−0.11, −0.01), and symmetry gives the rest.", "The largest coefficient for any polarisation of the light and direction of the field is 0.44 pm/V, for light polarised at θ = 55° from z and φ = 30° from x, and a field at θ = 74° from z and φ = 30° from x. The clamped permittivity along that field is 16.5.", "Of that coefficient, taken as positive, the electrons give +0.40 pm/V and the ions +0.03. The ions' largest parts come from the vibrations at 279 cm⁻¹ (+0.03 pm/V, with its kinetic energy 62% on Mo and 38% on Se) and 241 cm⁻¹ (+0.01 pm/V, with 53% on Se and 46% on W).", "The electrons' refractive index n at low frequency is 4.072 for light polarised across c and 2.491 along it. A field E changes the refractive index n by −n³rE/2.", "The product n³r reaches 21.1 pm/V, for light polarised at θ = 76° from z and φ = 30° from x, and a field at θ = 71° from z and φ = 30° from x. There n is 3.881 and r is 0.36 pm/V, of which the electrons give +0.31 pm/V and the ions +0.05. The ions' largest parts come from the vibrations at 279 cm⁻¹ (+0.04 pm/V, with its kinetic energy 62% on Mo and 38% on Se) and 241 cm⁻¹ (+0.02 pm/V, with 53% on Se and 46% on W).", "The ratio of n³r to the clamped permittivity along the field reaches 1.81 pm/V, for light polarised at θ = 80° from z and φ = 30° from x, and a field at θ = 24° from z and φ = 30° from x. There n is 3.968, the clamped permittivity is 8.05, and r is 0.23 pm/V, of which the electrons give +0.21 pm/V and the ions +0.03. The ions' largest parts come from the vibrations at 279 cm⁻¹ (+0.02 pm/V, with its kinetic energy 62% on Mo and 38% on Se) and 241 cm⁻¹ (+0.01 pm/V, with 53% on Se and 46% on W).", "The remaining notes are on the crystal's structure and ground state.", "In a separate calculation of its elastic constants at 0 K, a strain lowered the structure's energy, so it came out mechanically unstable. These values are for it undistorted."]}, "run_times": {"this_property": ["r²SCAN DFPT Raman tensors and χ⁽²⁾ with their ground state (9 atoms, 98 k-points, 588-point k-mesh for the density and further k-points of its own for the field's response): 41 min on 16 vCPUs (Intel Xeon).", "r²SCAN+rVV10 finite-difference Γ-point phonons with their ground state (9 atoms, 242 k-points): 3.9 min on 16 vCPUs (Intel Xeon).", "r²SCAN DFPT permittivity and Born charges with their ground state (9 atoms, 242 k-points, further k-points of its own for the field's response): 35 s on 16 vCPUs (AMD EPYC).", "Together these used 12 vCPU-hours."]}}